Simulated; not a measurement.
{"formula": "La2YSn7", "space_group": "Cmmm", "property": "orbital make-up of the electronic states", "method": {"name": "r²SCAN, with Löwdin's projections of the states", "program": "our DFT code", "known_error": "In our tests on 61 crystals, our DFT code and VASP agreed within 0.05 eV on a centre and 1 point on a share nine times in ten, but another choice of orbitals often changes a share by 10 to 60% of itself, and typically moves a centre by 0.1 eV, or by 0.3 for an early metal's d and 0.7 for a metal's p."}, "notes": ["Our DFT code projects the states on free atoms' orbitals, made orthogonal by Löwdin's method, and our own script averages over energy, so counts and shares are approximate.", "A shell's centre is the mean energy of the middle 80% of its filled states, over all its element's atoms, and its marks are the means around their 10% and 90% points. Its count includes its share of the bonds, so a formally empty shell has one too.", "Energies are from the Fermi level, and states are counted down to −12 eV, or −17 for La 5d, Y 4d, Sn 5s and Sn 5p. A shell may have gaps between its marks, so its centre is a mean and needn't be a level. Weight in a distant band can pull a mark far out, and the centre too.", "Densities of states are of both spins, and are converged to about 5%, except beside narrow peaks and in dips. Those at the Fermi level are averaged over about 0.1 eV, so beside a steep edge they take in its tail.", "The rest of the states lies in shells that aren't named, such as most elements' outer s, or in no orbital, as between the atoms. Most metals' empty p shells aren't projected on, so their neighbours' counts and shares take in part of that weight.", "The d shells of La and Y are wide enough to take in part of the neighbours' states, so their weight in the filled states and at the Fermi level can be too high.", "The f shell of La is empty in the free atom, so its count is mixed in from other states, and its weight in the filled states and at the Fermi level depends much on the projection.", "These states are calculated without spin–orbit coupling, which would split Sn 5p."], "values": {"filled_shells": {"La 5d": {"electrons_per_atom": 2.3, "centre_eV": -2.02, "lower_mark_eV": -6.8, "upper_mark_eV": -0.4}, "La 4f": {"electrons_per_atom": 0.1, "centre_eV": -1.38, "lower_mark_eV": -4.7, "upper_mark_eV": -0.2}, "Y 4d": {"electrons_per_atom": 2.3, "centre_eV": -2.47, "lower_mark_eV": -7.3, "upper_mark_eV": -0.5}, "Sn 5s": {"electrons_per_atom": 1.5, "centre_eV": -7.07, "lower_mark_eV": -9.4, "upper_mark_eV": -3.1}, "Sn 5p": {"electrons_per_atom": 2.5, "centre_eV": -2.52, "lower_mark_eV": -6.9, "upper_mark_eV": -0.8}}, "states_at_the_fermi_level_per_eV_per_atom": 0.39, "mean_states_per_eV_per_atom_in_ranges_from_the_fermi_level": {"−1.5 to 0 eV": 0.63, "−0.3 to 0 eV": 0.38, "0 to 0.3 eV": 0.33, "0 to 1.5 eV": 0.53}, "shares_at_the_fermi_level_percent": {"Sn 5p": 50, "La 5d": 25, "Y 4d": 12, "Sn 5s": 7, "La 4f": 3, "the rest": 3}, "states_at_the_fermi_level_per_eV_per_atom_of_its_element": {"La 5d": 0.48, "La 4f": 0.063, "Y 4d": 0.46, "Sn 5s": 0.036, "Sn 5p": 0.28}}, "structure": {"cell": {"a": 4.443, "b": 28.253, "c": 4.503}, "sites": [["La", "4i", 0, 0.1824, 0], ["Y", "2c", 0.5, 0, 0.5], ["Sn", "2a", 0, 0, 0], ["Sn", "4i", 0, 0.4105, 0], ["Sn", "4j", 0, 0.0905, 0.5], ["Sn", "4j", 0, 0.2831, 0.5]], "relaxed_in": "r²SCAN", "starting_structure": "a calculated one from the Open Quantum Materials Database"}, "ground_state": {"method": "r²SCAN", "program": "our DFT code", "energy_above_hull_meV_per_atom": 12, "magnetic_order": "none"}, "notes_on_the_results": {"notes": ["Within 1.5 eV of the Fermi level the density of states, per eV and atom and averaged over about 0.1 eV, is highest (0.99) at −1.20 eV. It stays above half of that from −2.73 to −0.58 eV, which reaches beyond those 1.5 eV. Within 1.5 eV of the Fermi level it is lowest (0.31) at +0.25 eV."]}, "run_times": {"this_property": ["Our DFT code, r²SCAN single point with density of states (10 atoms, 8×8×8 k-mesh, 15×15×15 k-mesh for the density of states): 67 s on 16 vCPUs (AMD EPYC)."]}}